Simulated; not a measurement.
{"material": "amorphous B₀.₉Ba₀.₁O₁.₂₄N₀.₁₄ on Ga₂AsSb", "family": "amorphous insulators on silicon, germanium and other cubic channels", "design": {"channel": "Ga2AsSb", "host": "B", "guest": "Ba", "share": 0.1, "nitrogen": 0.1}, "what": "one periodic stack of amorphous B₀.₉Ba₀.₁O₁.₂₄N₀.₁₄ and Ga₂AsSb(001), with two interfaces", "formula": "Ba8Ga48As20B68N12O104Sb20", "method": "A stack is periodic, with two abrupt interfaces on Ga₂AsSb(001), and has no native oxide, interlayer, hydrogen or fixed charge. Both of the channel's faces end in Ga. The insulator has just enough extra anions to take the electrons of the faces' cut bonds. The channel is an unstrained, ordered cell of eight atoms, and not a random alloy. The insulator was melted and quenched between the faces by the learned potential PET-MAD, with every mass set to 25 u, under restraints that keep the channel whole, its back bonds free of anions, the anions apart and the film unpolarised. Then r²SCAN relaxed it for up to about eight steps at one k-point, with the channel's inner planes held, and lined up the two sides by the potentials at their atoms. The insulator's edges are medians over 6 cells of the glass alone, which PET-MAD quenched and r²SCAN relaxed. They are from PBE0 with 1/ε∞ of exact exchange, in one snapshot of PET-MAD's zero-point and 300 K vibrations. The channel's edges are HSE06's at r²SCAN's lattice, with the valence edge raised as spin–orbit coupling raises r²SCAN's. The code is our DFT code, but for the channel's lattice and spin–orbit shift and the glass's ε∞, which are VASP's.", "check_against_measurements": {"summary": "This method failed its check, against internal photoemission from one group on 12 channels and photoemission from seven groups on silicon. Between channels, a change in the insulator's conduction edge over the channel's valence edge was 0.68 eV off (root mean square), where 0.5 was allowed and predicting no change gives 0.70. A change of insulator was 0.69 eV off for electrons, against 0.64, and 0.87 for holes, against 0.92. Without silica, both were about twice as far off as predicting no change. Against internal photoemission, the conduction edges of insulators other than silica lay 0.5 eV too low on silicon, on average, and 0.5 eV too high on germanium. Barriers for holes were 0.7 eV too high on average, and Al₂O₃'s and HfO₂'s on silicon 0.9 to 2.3 eV too high. Nine of the alloy channels weren't compared, SiGe among them. The channel's gap, which the barrier for electrons subtracts, is unchecked, as are the density, the permittivity and the bonds.", "properties": {}}, "caveats": ["The potential feels no long-range field, and it sets where the ions near the interface end up, and so the interface's dipole. Melting eight pairs again in r²SCAN moved their mean barriers by up to 0.7 eV, and the standard errors leave that out.", "A stack has a gap if r²SCAN gives it over 0.3 eV at its one k-point. The others are averaged in, and the mean is unsound if they are the majority.", "By our own rule, a cell is partly crystallised if its cations' strongest Bragg peak is over half a perfect crystal's. Glassy ones have 0.15 to 0.4 of it, and some lie between.", "The hybrid's gaps of these glasses can miss those of real films by about 2 eV either way. Silica's is 9.9 eV against a measured 8.9 (Afanas'ev and Stesmans, 2000)."], "this_stack": {"electron_barrier_ev": 4.409, "hole_barrier_ev": 3.306, "r2scan_gap_at_one_k_point_ev": 1.094}, "mean_of_all_stacks": {"electron_barrier_ev": 3.363, "hole_barrier_ev": 4.351, "percent_with_a_gap": 100.0}, "partly_crystallised": false, "strongest_bragg_peak_of_the_cations": 0.123, "mean_atom_of_the_channel_faces": {"bonds_to_insulator_anions": 2.0, "bonds_to_insulator_cations": 0.0, "bonds_along_the_face": 0.0, "share_with_under_four_bonds": 0.062}, "largest_force_left_ev_angstrom": 0.208, "quench_ps": 14.1, "structure_from_learned_potential": {"lattice_angstrom": [[11.814, 0.0, 0.0], [0.0, 11.814, 0.0], [0.0, 0.0, 37.84]], "sites_fractional": [["Ga", 0.0703, 0.03, 0.3964], ["Ga", 0.2565, 0.2514, 0.3965], ["Ga", 0.9914, 0.4649, 0.3814], ["Ga", 0.2854, 0.7864, 0.394], ["Ga", 0.4988, 0.9756, 0.3973], ["Ga", 0.7593, 0.2693, 0.3799], ["Ga", 0.5061, 0.4849, 0.3726], ["Ga", 0.6892, 0.7007, 0.3952], ["As", 0.1346, 0.3619, 0.3498], ["Sb", 0.3878, 0.124, 0.3558], ["As", 0.1482, 0.8904, 0.3519], ["Sb", 0.3657, 0.6337, 0.3498], ["As", 0.6403, 0.3775, 0.3401], ["Sb", 0.8913, 0.1115, 0.3562], ["As", 0.6194, 0.8621, 0.3553], ["Sb", 0.8711, 0.6324, 0.3558], ["Ga", 0.009, 0.2426, 0.3127], ["Ga", 0.2517, 0.0125, 0.3122], ["Ga", 0.0164, 0.7613, 0.3153], ["Ga", 0.2356, 0.4994, 0.3119], ["Ga", 0.5091, 0.2451, 0.3113], ["Ga", 0.7438, 0.9963, 0.3156], ["Ga", 0.5076, 0.7515, 0.312], ["Ga", 0.7536, 0.5152, 0.3092], ["As", 0.125, 0.125, 0.2732], ["Sb", 0.375, 0.375, 0.2732], ["As", 0.125, 0.625, 0.2732], ["Sb", 0.375, 0.875, 0.2732], ["As", 0.625, 0.125, 0.2732], ["Sb", 0.875, 0.375, 0.2732], ["As", 0.625, 0.625, 0.2732], ["Sb", 0.875, 0.875, 0.2732], ["Ga", 0.0087, 0.0, 0.2341], ["Ga", 0.2413, 0.25, 0.2341], ["Ga", 0.0087, 0.5, 0.2341], ["Ga", 0.2413, 0.75, 0.2341], ["Ga", 0.5087, 0.0, 0.2341], ["Ga", 0.7413, 0.25, 0.2341], ["Ga", 0.5087, 0.5, 0.2341], ["Ga", 0.7413, 0.75, 0.2341], ["As", 0.125, 0.375, 0.1951], ["Sb", 0.375, 0.125, 0.1951], ["As", 0.125, 0.875, 0.1951], ["Sb", 0.375, 0.625, 0.1951], ["As", 0.625, 0.375, 0.1951], ["Sb", 0.875, 0.125, 0.1951], ["As", 0.625, 0.875, 0.1951], ["Sb", 0.875, 0.625, 0.1951], ["Ga", 0.0087, 0.25, 0.1561], ["Ga", 0.2413, 0.0, 0.1561], ["Ga", 0.0087, 0.75, 0.1561], ["Ga", 0.2413, 0.5, 0.1561], ["Ga", 0.5087, 0.25, 0.1561], ["Ga", 0.7413, 0.0, 0.1561], ["Ga", 0.5087, 0.75, 0.1561], ["Ga", 0.7413, 0.5, 0.1561], ["As", 0.125, 0.125, 0.1171], ["Sb", 0.375, 0.375, 0.1171], ["As", 0.125, 0.625, 0.1171], ["Sb", 0.375, 0.875, 0.1171], ["As", 0.625, 0.125, 0.1171], ["Sb", 0.875, 0.375, 0.1171], ["As", 0.625, 0.625, 0.1171], ["Sb", 0.875, 0.875, 0.1171], ["Ga", 0.014, 0.996, 0.0771], ["Ga", 0.2499, 0.2412, 0.0779], ["Ga", 0.007, 0.5041, 0.0814], ["Ga", 0.2479, 0.7424, 0.0777], ["Ga", 0.5028, 0.0084, 0.0792], ["Ga", 0.7474, 0.2377, 0.0775], ["Ga", 0.5144, 0.4921, 0.0775], ["Ga", 0.7418, 0.749, 0.0788], ["As", 0.1295, 0.382, 0.0442], ["Sb", 0.3735, 0.1171, 0.0349], ["As", 0.1296, 0.8643, 0.0397], ["Sb", 0.3901, 0.6219, 0.0364], ["As", 0.6254, 0.3567, 0.0399], ["Sb", 0.8731, 0.1072, 0.0346], ["As", 0.6181, 0.8785, 0.0436], ["Sb", 0.8749, 0.6202, 0.0418], ["Ga", 0.984, 0.2839, 0.0124], ["Ga", 0.2722, 0.9464, 0.9999], ["Ga", 0.0184, 0.7318, 0.0031], ["Ga", 0.2071, 0.54, 0.0097], ["Ga", 0.5196, 0.2368, 0.9958], ["Ga", 0.7018, 0.9967, 0.9979], ["Ga", 0.4998, 0.7793, 0.9999], ["Ga", 0.7551, 0.4741, 0.0068], ["Ba", 0.9367, 0.2248, 0.7282], ["B", 0.9106, 0.9537, 0.7826], ["B", 0.8819, 0.7339, 0.9423], ["Ba", 0.7532, 0.1526, 0.8113], ["O", 0.9053, 0.6825, 0.6727], ["Ba", 0.423, 0.4118, 0.6808], ["N", 0.7839, 0.544, 0.643], ["B", 0.757, 0.5972, 0.9091], ["O", 0.0135, 0.3672, 0.7889], ["B", 0.9417, 0.2817, 0.8535], ["N", 0.11, 0.1043, 0.8837], ["B", 0.8316, 0.8154, 0.5254], ["B", 0.4639, 0.3398, 0.9274], ["B", 0.331, 0.6493, 0.5594], ["O", 0.3628, 0.6977, 0.8106], ["B", 0.7879, 0.3369, 0.6056], ["B", 0.83, 0.408, 0.4366], ["O", 0.8342, 0.5575, 0.886], ["O", 0.2454, 0.5927, 0.475], ["O", 0.9986, 0.5811, 0.8525], ["B", 0.2981, 0.6846, 0.4905], ["O", 0.6706, 0.7418, 0.5899], ["B", 0.301, 0.3159, 0.5904], ["O", 0.9362, 0.7899, 0.512], ["B", 0.1429, 0.1927, 0.8603], ["B", 0.0943, 0.3251, 0.8116], ["O", 0.5911, 0.965, 0.5227], ["O", 0.5757, 0.6042, 0.4711], ["N", 0.1514, 0.7831, 0.9013], ["N", 0.7794, 0.6666, 0.9392], ["O", 0.8096, 0.3626, 0.7803], ["O", 0.7164, 0.3491, 0.6336], ["B", 0.6942, 0.9886, 0.5367], ["O", 0.1314, 0.8243, 0.5084], ["O", 0.8572, 0.3292, 0.9239], ["O", 0.4962, 0.4842, 0.871], ["O", 0.2052, 0.5693, 0.9009], ["B", 0.6185, 0.7134, 0.467], ["O", 0.8863, 0.7163, 0.8221], ["O", 0.5649, 0.047, 0.4351], ["O", 0.3257, 0.7332, 0.8932], ["O", 0.2134, 0.0623, 0.5892], ["B", 0.7194, 0.4511, 0.6527], ["B", 0.5415, 0.8901, 0.4978], ["O", 0.5166, 0.2472, 0.7174], ["O", 0.7409, 0.6257, 0.7025], ["B", 0.6971, 0.5252, 0.7098], ["B", 0.0847, 0.5298, 0.6061], ["O", 0.9328, 0.1273, 0.6668], ["B", 0.9369, 0.0267, 0.6579], ["O", 0.1143, 0.6242, 0.9837], ["O", 0.1745, 0.6465, 0.7838], ["B", 0.2108, 0.8034, 0.5373], ["B", 0.7563, 0.6949, 0.572], ["O", 0.6361, 0.1985, 0.4687], ["O", 0.7844, 0.2376, 0.5865], ["B", 0.8594, 0.5367, 0.6123], ["O", 0.3654, 0.3771, 0.8368], ["O", 0.2365, 0.5072, 0.6909], ["B", 0.1263, 0.4948, 0.9138], ["B", 0.2637, 0.8346, 0.9001], ["B", 0.5436, 0.5352, 0.4439], ["O", 0.3468, 0.2091, 0.5885], ["B", 0.6192, 0.1477, 0.4349], ["B", 0.0584, 0.0187, 0.8952], ["B", 0.7884, 0.6516, 0.6668], ["O", 0.6093, 0.7501, 0.9667], ["B", 0.4003, 0.3794, 0.4299], ["Ba", 0.0194, 0.6002, 0.7351], ["O", 0.0841, 0.5027, 0.5705], ["O", 0.027, 0.292, 0.9594], ["B", 0.6964, 0.2974, 0.4783], ["B", 0.9157, 0.3414, 0.953], ["O", 0.8773, 0.3816, 0.9853], ["N", 0.426, 0.2813, 0.9578], ["N", 0.7269, 0.1686, 0.9168], ["B", 0.2689, 0.6705, 0.7968], ["O", 0.9608, 0.8451, 0.7756], ["O", 0.8321, 0.6155, 0.5825], ["B", 0.1402, 0.3086, 0.948], ["O", 0.6898, 0.7458, 0.4408], ["O", 0.7109, 0.3247, 0.5117], ["O", 0.2602, 0.9311, 0.4598], ["O", 0.9002, 0.5314, 0.7997], ["B", 0.6124, 0.2171, 0.728], ["B", 0.1897, 0.4584, 0.556], ["O", 0.0314, 0.7593, 0.6271], ["O", 0.6419, 0.145, 0.9792], ["O", 0.7343, 0.3627, 0.4496], ["O", 0.5923, 0.7888, 0.4931], ["N", 0.0578, 0.2672, 0.8441], ["O", 0.2057, 0.9843, 0.9573], ["B", 0.4549, 0.1563, 0.8056], ["O", 0.4457, 0.9271, 0.4828], ["O", 0.6601, 0.5632, 0.9817], ["N", 0.6912, 0.9824, 0.9484], ["O", 0.3877, 0.863, 0.9825], ["O", 0.8908, 0.1164, 0.5482], ["O", 0.5444, 0.1033, 0.811], ["O", 0.0627, 0.5076, 0.4224], ["O", 0.8583, 0.4218, 0.5952], ["O", 0.8644, 0.3771, 0.4033], ["B", 0.1654, 0.9541, 0.5864], ["B", 0.0373, 0.8153, 0.9074], ["O", 0.9815, 0.563, 0.6228], ["O", 0.4056, 0.3894, 0.3942], ["B", 0.9297, 0.6075, 0.824], ["O", 0.0668, 0.9507, 0.608], ["B", 0.6845, 0.1087, 0.9442], ["B", 0.2825, 0.0105, 0.9324], ["O", 0.6922, 0.4803, 0.7439], ["B", 0.9497, 0.5536, 0.8837], ["O", 0.4032, 0.868, 0.4192], ["O", 0.8372, 0.9154, 0.8114], ["B", 0.6607, 0.9105, 0.9223], ["B", 0.0268, 0.8631, 0.5133], ["O", 0.4731, 0.444, 0.4514], ["O", 0.1698, 0.7854, 0.4258], ["O", 0.5309, 0.7088, 0.6326], ["B", 0.3002, 0.5105, 0.6114], ["B", 0.4448, 0.6626, 0.6131], ["B", 0.7913, 0.1514, 0.5638], ["O", 0.0712, 0.957, 0.4408], ["N", 0.1838, 0.526, 0.627], ["O", 0.3456, 0.3928, 0.6134], ["B", 0.7942, 0.4257, 0.7492], ["O", 0.005, 0.9285, 0.9066], ["O", 0.8776, 0.362, 0.8373], ["O", 0.2037, 0.329, 0.8023], ["B", 0.3303, 0.2068, 0.9493], ["O", 0.9355, 0.9193, 0.6521], ["O", 0.0534, 0.5352, 0.4847], ["O", 0.2176, 0.2319, 0.958], ["O", 0.8907, 0.485, 0.4562], ["O", 0.1729, 0.4042, 0.931], ["N", 0.2848, 0.7057, 0.5287], ["O", 0.3511, 0.1049, 0.9341], ["O", 0.6444, 0.5725, 0.9002], ["Ba", 0.5175, 0.7197, 0.8556], ["B", 0.6431, 0.7307, 0.6258], ["B", 0.2857, 0.1237, 0.5692], ["B", 0.9026, 0.405, 0.8021], ["O", 0.7689, 0.7256, 0.5363], ["O", 0.6504, 0.1993, 0.405], ["O", 0.9206, 0.0563, 0.7711], ["O", 0.5835, 0.5612, 0.4099], ["O", 0.6939, 0.0897, 0.5561], ["B", 0.1686, 0.5314, 0.4932], ["O", 0.9542, 0.7367, 0.913], ["B", 0.4165, 0.3941, 0.8673], ["O", 0.1975, 0.4598, 0.5191], ["B", 0.0066, 0.5129, 0.4524], ["B", 0.6804, 0.6613, 0.9642], ["O", 0.3657, 0.212, 0.7998], ["O", 0.3069, 0.1156, 0.5345], ["B", 0.9001, 0.0101, 0.5338], ["Ba", 0.8731, 0.4881, 0.5282], ["O", 0.1444, 0.1565, 0.4135], ["O", 0.3094, 0.9358, 0.9049], ["O", 0.8778, 0.4286, 0.7251], ["O", 0.6304, 0.8559, 0.8958], ["B", 0.1652, 0.8862, 0.4429], ["Ba", 0.1715, 0.1202, 0.4835], ["B", 0.1765, 0.5542, 0.665], ["Ba", 0.5048, 0.1887, 0.5266], ["O", 0.5583, 0.4104, 0.9269], ["B", 0.569, 0.4848, 0.8997], ["O", 0.7214, 0.743, 0.6507], ["O", 0.2529, 0.2103, 0.852], ["O", 0.217, 0.3468, 0.568], ["B", 0.0162, 0.8698, 0.6276], ["B", 0.8934, 0.8133, 0.8043], ["O", 0.3217, 0.3017, 0.4412], ["O", 0.3859, 0.5778, 0.629], ["O", 0.0942, 0.6351, 0.673], ["O", 0.0045, 0.9774, 0.5216], ["B", 0.2916, 0.2846, 0.8242], ["B", 0.9995, 0.6686, 0.651], ["B", 0.2184, 0.6808, 0.8978], ["N", 0.2063, 0.8647, 0.5675], ["O", 0.9143, 0.7901, 0.9718], ["B", 0.8161, 0.2311, 0.9051], ["O", 0.6536, 0.4523, 0.6834], ["O", 0.4152, 0.6968, 0.5795], ["O", 0.2902, 0.5424, 0.5717], ["O", 0.4007, 0.3294, 0.897], ["O", 0.358, 0.7501, 0.468], ["B", 0.3676, 0.8679, 0.4598], ["O", 0.7076, 0.1849, 0.7399], ["O", 0.0127, 0.504, 0.9104], ["N", 0.803, 0.9342, 0.5315], ["O", 0.8805, 0.208, 0.875]]}, "structure_after_r2scan": {"lattice_angstrom": [[11.814, 0.0, 0.0], [0.0, 11.814, 0.0], [0.0, 0.0, 37.84]], "sites_fractional": [["Ga", 0.0582, 0.0289, 0.395], ["Ga", 0.2546, 0.2369, 0.3996], ["Ga", 0.9996, 0.467, 0.3774], ["Ga", 0.2672, 0.7782, 0.3896], ["Ga", 0.4879, 0.9606, 0.3952], ["Ga", 0.7458, 0.2622, 0.3811], ["Ga", 0.5025, 0.4838, 0.3727], ["Ga", 0.6924, 0.6984, 0.3951], ["As", 0.1396, 0.3544, 0.3491], ["Sb", 0.3857, 0.1194, 0.3562], ["As", 0.1433, 0.8945, 0.3496], ["Sb", 0.3633, 0.6296, 0.3486], ["As", 0.6371, 0.3768, 0.3404], ["Sb", 0.886, 0.1134, 0.3561], ["As", 0.6174, 0.8546, 0.3549], ["Sb", 0.8741, 0.6341, 0.3554], ["Ga", 0.0073, 0.2413, 0.3126], ["Ga", 0.2523, 0.014, 0.3111], ["Ga", 0.0162, 0.7627, 0.3145], ["Ga", 0.2348, 0.4956, 0.3113], ["Ga", 0.5063, 0.243, 0.3117], ["Ga", 0.7427, 0.994, 0.3158], ["Ga", 0.5057, 0.748, 0.3113], ["Ga", 0.7541, 0.5153, 0.3098], ["As", 0.125, 0.125, 0.2732], ["Sb", 0.375, 0.375, 0.2732], ["As", 0.125, 0.625, 0.2732], ["Sb", 0.375, 0.875, 0.2732], ["As", 0.625, 0.125, 0.2732], ["Sb", 0.875, 0.375, 0.2732], ["As", 0.625, 0.625, 0.2732], ["Sb", 0.875, 0.875, 0.2732], ["Ga", 0.0087, 0.0, 0.2341], ["Ga", 0.2413, 0.25, 0.2341], ["Ga", 0.0087, 0.5, 0.2341], ["Ga", 0.2413, 0.75, 0.2341], ["Ga", 0.5087, 0.0, 0.2341], ["Ga", 0.7413, 0.25, 0.2341], ["Ga", 0.5087, 0.5, 0.2341], ["Ga", 0.7413, 0.75, 0.2341], ["As", 0.125, 0.375, 0.1951], ["Sb", 0.375, 0.125, 0.1951], ["As", 0.125, 0.875, 0.1951], ["Sb", 0.375, 0.625, 0.1951], ["As", 0.625, 0.375, 0.1951], ["Sb", 0.875, 0.125, 0.1951], ["As", 0.625, 0.875, 0.1951], ["Sb", 0.875, 0.625, 0.1951], ["Ga", 0.0087, 0.25, 0.1561], ["Ga", 0.2413, 0.0, 0.1561], ["Ga", 0.0087, 0.75, 0.1561], ["Ga", 0.2413, 0.5, 0.1561], ["Ga", 0.5087, 0.25, 0.1561], ["Ga", 0.7413, 0.0, 0.1561], ["Ga", 0.5087, 0.75, 0.1561], ["Ga", 0.7413, 0.5, 0.1561], ["As", 0.125, 0.125, 0.1171], ["Sb", 0.375, 0.375, 0.1171], ["As", 0.125, 0.625, 0.1171], ["Sb", 0.375, 0.875, 0.1171], ["As", 0.625, 0.125, 0.1171], ["Sb", 0.875, 0.375, 0.1171], ["As", 0.625, 0.625, 0.1171], ["Sb", 0.875, 0.875, 0.1171], ["Ga", 0.0099, 0.9995, 0.0767], ["Ga", 0.2461, 0.2443, 0.0781], ["Ga", 0.0054, 0.5057, 0.0815], ["Ga", 0.2448, 0.7447, 0.0775], ["Ga", 0.5017, 0.0104, 0.0788], ["Ga", 0.7449, 0.2402, 0.0771], ["Ga", 0.5105, 0.4967, 0.0774], ["Ga", 0.739, 0.7512, 0.0786], ["As", 0.1241, 0.3839, 0.0433], ["Sb", 0.3709, 0.1234, 0.0354], ["As", 0.1252, 0.8676, 0.0398], ["Sb", 0.3851, 0.6254, 0.0354], ["As", 0.6212, 0.3626, 0.0403], ["Sb", 0.8682, 0.1099, 0.0334], ["As", 0.6138, 0.8789, 0.0426], ["Sb", 0.8726, 0.6223, 0.042], ["Ga", 0.9748, 0.2896, 0.0117], ["Ga", 0.2644, 0.9583, 0.0008], ["Ga", 0.0125, 0.736, 0.003], ["Ga", 0.2013, 0.5435, 0.0094], ["Ga", 0.5131, 0.247, 0.9968], ["Ga", 0.6973, 0.9979, 0.9972], ["Ga", 0.4855, 0.7879, 0.999], ["Ga", 0.7462, 0.4836, 0.007], ["Ba", 0.9457, 0.2695, 0.7281], ["B", 0.8922, 0.9941, 0.7803], ["B", 0.8679, 0.7532, 0.9427], ["Ba", 0.7274, 0.1933, 0.8057], ["O", 0.8748, 0.7062, 0.6615], ["Ba", 0.394, 0.4205, 0.6804], ["N", 0.7537, 0.5588, 0.6357], ["B", 0.7405, 0.6247, 0.9079], ["O", 0.9834, 0.4013, 0.7905], ["B", 0.9016, 0.3167, 0.8535], ["N", 0.0717, 0.1565, 0.8922], ["B", 0.7879, 0.8243, 0.5207], ["B", 0.4541, 0.3663, 0.9299], ["B", 0.2906, 0.6567, 0.557], ["O", 0.3041, 0.7316, 0.8153], ["B", 0.7524, 0.3522, 0.5981], ["B", 0.838, 0.3967, 0.4284], ["O", 0.8163, 0.5919, 0.8832], ["O", 0.2399, 0.5761, 0.474], ["O", 0.9833, 0.61, 0.8509], ["B", 0.2741, 0.6787, 0.4879], ["O", 0.6237, 0.7312, 0.5847], ["B", 0.2869, 0.3254, 0.5897], ["O", 0.8936, 0.7928, 0.5089], ["B", 0.1042, 0.2365, 0.8658], ["B", 0.0611, 0.3622, 0.8149], ["O", 0.5531, 0.9814, 0.5147], ["O", 0.5613, 0.6114, 0.47], ["N", 0.1301, 0.8124, 0.9046], ["N", 0.7667, 0.6848, 0.9394], ["O", 0.781, 0.4018, 0.7788], ["O", 0.6825, 0.3651, 0.6265], ["B", 0.6554, 0.0044, 0.5289], ["O", 0.0901, 0.8247, 0.5024], ["O", 0.8591, 0.3468, 0.9215], ["O", 0.4695, 0.5172, 0.8742], ["O", 0.1866, 0.598, 0.9031], ["B", 0.6034, 0.7209, 0.4642], ["O", 0.8898, 0.757, 0.8204], ["O", 0.5555, 0.0279, 0.4338], ["O", 0.3048, 0.7633, 0.8974], ["O", 0.2283, 0.0678, 0.5881], ["B", 0.6886, 0.4668, 0.6459], ["B", 0.5066, 0.9034, 0.4908], ["O", 0.5041, 0.26, 0.7135], ["O", 0.7212, 0.6403, 0.6957], ["B", 0.672, 0.5419, 0.7033], ["B", 0.0535, 0.5316, 0.6009], ["O", 0.9872, 0.1202, 0.6781], ["B", 0.9938, 0.0194, 0.67], ["O", 0.1084, 0.628, 0.9836], ["O", 0.1265, 0.6928, 0.7801], ["B", 0.1779, 0.8133, 0.5304], ["B", 0.7149, 0.6994, 0.5662], ["O", 0.6308, 0.1899, 0.462], ["O", 0.7455, 0.2549, 0.5781], ["B", 0.828, 0.5501, 0.605], ["O", 0.3335, 0.4121, 0.8417], ["O", 0.1945, 0.4835, 0.686], ["B", 0.1053, 0.5208, 0.9129], ["B", 0.2413, 0.8645, 0.9031], ["B", 0.5398, 0.5358, 0.4437], ["O", 0.3465, 0.2268, 0.586], ["B", 0.6079, 0.129, 0.4303], ["B", 0.0329, 0.06, 0.9005], ["B", 0.7594, 0.6673, 0.6588], ["O", 0.5929, 0.761, 0.9652], ["B", 0.4027, 0.3741, 0.4298], ["Ba", 0.9563, 0.6618, 0.7309], ["O", 0.0571, 0.5005, 0.5656], ["O", 0.0184, 0.3103, 0.9601], ["B", 0.6951, 0.2882, 0.468], ["B", 0.9062, 0.3537, 0.9528], ["O", 0.8611, 0.3839, 0.9851], ["N", 0.4218, 0.3028, 0.9597], ["N", 0.7107, 0.2004, 0.9233], ["B", 0.2151, 0.7107, 0.7976], ["O", 0.9333, 0.8839, 0.7698], ["O", 0.8013, 0.6299, 0.5755], ["B", 0.1278, 0.3305, 0.9463], ["O", 0.6876, 0.7431, 0.4407], ["O", 0.7052, 0.3353, 0.4991], ["O", 0.2284, 0.9134, 0.451], ["O", 0.8722, 0.5697, 0.7995], ["B", 0.6043, 0.2426, 0.723], ["B", 0.166, 0.454, 0.5543], ["O", 0.0359, 0.7565, 0.6254], ["O", 0.6238, 0.1417, 0.9816], ["O", 0.7455, 0.3311, 0.4365], ["O", 0.5628, 0.8061, 0.4844], ["N", 0.0203, 0.3056, 0.847], ["O", 0.1946, 0.01, 0.9602], ["B", 0.423, 0.1938, 0.8078], ["O", 0.4046, 0.9301, 0.4774], ["O", 0.6534, 0.5799, 0.9836], ["N", 0.6955, 0.9958, 0.9471], ["O", 0.3746, 0.8728, 0.9814], ["O", 0.8561, 0.1222, 0.5444], ["O", 0.5162, 0.1446, 0.8088], ["O", 0.0648, 0.4981, 0.4205], ["O", 0.825, 0.4355, 0.588], ["O", 0.8746, 0.3765, 0.3952], ["B", 0.1727, 0.9633, 0.584], ["B", 0.0161, 0.8485, 0.909], ["O", 0.9507, 0.5745, 0.6151], ["O", 0.4022, 0.3887, 0.3943], ["B", 0.9162, 0.6431, 0.8227], ["O", 0.1035, 0.9467, 0.6143], ["B", 0.6758, 0.1226, 0.9467], ["B", 0.2673, 0.0389, 0.9343], ["O", 0.6637, 0.5006, 0.7376], ["B", 0.9318, 0.5843, 0.882], ["O", 0.385, 0.8558, 0.4154], ["O", 0.8358, 0.9562, 0.8125], ["B", 0.6541, 0.9292, 0.9209], ["B", 0.9858, 0.8634, 0.5096], ["O", 0.4761, 0.4389, 0.4514], ["O", 0.1425, 0.7642, 0.4185], ["O", 0.4892, 0.7249, 0.6296], ["B", 0.2677, 0.5178, 0.6098], ["B", 0.4006, 0.6782, 0.6114], ["B", 0.7546, 0.1653, 0.5567], ["O", 0.039, 0.9352, 0.4343], ["N", 0.1484, 0.524, 0.6232], ["O", 0.3251, 0.4064, 0.6124], ["B", 0.7684, 0.4547, 0.7462], ["O", 0.9877, 0.9625, 0.9089], ["O", 0.8411, 0.3977, 0.8363], ["O", 0.1717, 0.367, 0.8069], ["B", 0.3226, 0.2338, 0.9508], ["O", 0.9953, 0.9118, 0.664], ["O", 0.0435, 0.5298, 0.4822], ["O", 0.212, 0.2658, 0.9589], ["O", 0.887, 0.471, 0.4514], ["O", 0.1488, 0.4221, 0.9259], ["N", 0.2458, 0.7081, 0.5249], ["O", 0.3382, 0.131, 0.9357], ["O", 0.6272, 0.6011, 0.8993], ["Ba", 0.4815, 0.7462, 0.8557], ["B", 0.6017, 0.7367, 0.6209], ["B", 0.2936, 0.135, 0.5676], ["B", 0.8718, 0.4428, 0.8018], ["O", 0.7202, 0.7375, 0.5311], ["O", 0.6329, 0.1711, 0.3982], ["O", 0.8988, 0.0966, 0.7686], ["O", 0.5824, 0.5581, 0.4099], ["O", 0.6568, 0.1093, 0.5463], ["B", 0.158, 0.5196, 0.4917], ["O", 0.9299, 0.7725, 0.9119], ["B", 0.3907, 0.426, 0.8715], ["O", 0.1811, 0.4463, 0.5176], ["B", 0.0033, 0.5035, 0.4493], ["B", 0.6695, 0.676, 0.9646], ["O", 0.3293, 0.2445, 0.8054], ["O", 0.3136, 0.1276, 0.5328], ["B", 0.8616, 0.0156, 0.5297], ["Ba", 0.8557, 0.5018, 0.522], ["O", 0.1403, 0.1449, 0.4159], ["O", 0.2852, 0.9679, 0.9052], ["O", 0.8563, 0.462, 0.7238], ["O", 0.6152, 0.8793, 0.8945], ["B", 0.1327, 0.8649, 0.4356], ["Ba", 0.1618, 0.0673, 0.4917], ["B", 0.1339, 0.5377, 0.6619], ["Ba", 0.4831, 0.2373, 0.5158], ["O", 0.546, 0.4397, 0.9279], ["B", 0.5498, 0.5158, 0.9011], ["O", 0.6836, 0.7551, 0.6445], ["O", 0.215, 0.2511, 0.8577], ["O", 0.1946, 0.347, 0.5693], ["B", 0.0477, 0.8659, 0.6321], ["B", 0.8858, 0.8537, 0.8026], ["O", 0.3309, 0.2919, 0.442], ["O", 0.344, 0.5936, 0.628], ["O", 0.0473, 0.6133, 0.671], ["O", 0.9659, 0.9773, 0.5188], ["B", 0.2573, 0.3215, 0.8298], ["B", 0.9745, 0.6694, 0.6453], ["B", 0.1974, 0.71, 0.9013], ["N", 0.181, 0.892, 0.5559], ["O", 0.9073, 0.7992, 0.9731], ["B", 0.7945, 0.2554, 0.9059], ["O", 0.6261, 0.4699, 0.6771], ["O", 0.3674, 0.7122, 0.578], ["O", 0.2601, 0.5465, 0.5692], ["O", 0.3844, 0.357, 0.9005], ["O", 0.3318, 0.7437, 0.4649], ["B", 0.3389, 0.8592, 0.4542], ["O", 0.7037, 0.2235, 0.7341], ["O", 0.9924, 0.5378, 0.9095], ["N", 0.7624, 0.9442, 0.526], ["O", 0.833, 0.2386, 0.8714]]}, "definitions": "The barrier for holes is the channel's valence edge less the insulator's, and that for electrons is the insulator's conduction edge less the channel's. By our own rule, the glass's valence edge passes over one filled level for every 20 anions, which in oxides usually puts it 0.2 to 0.7 eV under the highest, and with nitrogen can put it further. Its conduction edge passes over up to as many empty levels that are spread over fewer than ten atoms.", "run_times": ["r²SCAN and HSE06 on the channel's crystal in our DFT code (8 atoms): 91 s on 16 vCPUs (AMD EPYC).", "melt, quench and vibrations of the glass with PET-MAD, 6 runs (129 atoms): 4,871 to 5,123 s each on 4 vCPUs (AMD EPYC).", "r²SCAN relaxation of the glass in our DFT code, 6 runs (129 atoms): 512 to 1,041 s each on 16 vCPUs (AMD EPYC, Intel Xeon).", "levels of the glass in our DFT code, once with HSE06 and twice with dielectric-dependent PBE0, 6 runs (129 atoms): 366 to 731 s each on 16 vCPUs (AMD EPYC, Intel Xeon).", "melt and quench of the insulator on the channel with PET-MAD, 10 runs (280 atoms): 645 to 3,245 s each on 16 vCPUs (AMD EPYC, Intel Xeon).", "r²SCAN relaxation of the stack in our DFT code, 10 runs (280 atoms): 314 to 651 s each on 16 vCPUs (AMD EPYC, Intel Xeon)."]}